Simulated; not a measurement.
{"material": "Pa-3 PdAs₂(100) on P6₃/mmc Dy(0001)", "family": "joints between two conductors", "design": {"substrate": "Dy", "film": "PdAs2", "fit": 1}, "method": "One abrupt interface between two stoichiometric slabs in vacuum, at 0 K, with the film strained to the substrate. Indices are on the axes of each space group's standard setting. Each crystal was relaxed beforehand in r²SCAN+rVV10 in VASP. The learned potential PET-MAD ranked its faces and endings, and with D3 chose the arrangement, and but for magnetic metals and some other magnets set the film's thinning and inner displacements and each slab's far face, which DFT holds as they are. r²SCAN+rVV10 in our DFT code (PAW, 480 eV, dipole correction) relaxed up to 6 Å on each side of the interface, and the same atoms of each slab alone, for up to three pairs of endings. The values are those of the pair with the highest work of separation less the cost of its two cuts, which is the potential's less what the bare slabs gain in DFT.", "check_against_measurements": {"summary": "The works were compared with published values for 30 pairs. The 6 pairs of solid elements, whose values rest on estimated surface energies, were 0.27 J/m² off (root mean square), but the 24 of a metal on a carbide, nitride or boride, mostly measured as liquid drops and then raised by 28% (the median by which the solid metals' calculated surface energies exceed their liquids' measured surface tensions), were 1.3 J/m² too high on average, and their differences hardly beat predicting none (1.15 against 1.26 J/m²). The work functions of 41 faces, nearly all of elements, were 0.31 eV off, and 0.11 eV too low on average. Works between other compounds, and the distance, are unchecked. About a fifth of the library was added after this comparison: most of its magnets, ordered alloys and semimetals, every crystal of over 24 atoms, and those with Pr, Nd or a noble gas.", "properties": {"work of separation": {"bar": "missed, with an error in a change of 1.18 J/m², against a bar of 0.45 and 1.44 for predicting no change", "least_change_taken_as_resolved": "1.45 J/m²"}, "contact potential": {"bar": "missed, with an error in a change of 0.41 eV, against a bar of 0.30 and 0.82 for predicting no change", "least_change_taken_as_resolved": "0.45 eV"}}}, "known_limit": "Where our DFT code holds a lanthanide's 4f shell in the core, it uses pslibrary's PAW files with an added f projector. That projector was set by agreement with VASP, so a repeat in VASP isn't wholly independent.", "warnings": ["The 4f electrons of Dy are held in the core, as for a trivalent atom, by pslibrary's PAW files with an added f projector that was set by agreement with VASP.", "Nothing tests how far the two crystals would react in time, or whether this interface could be grown. Other faces, endings or oxygen contents can give very different values."], "substrate": {"formula": "Dy", "space_group": "P6_3/mmc", "lattice_lengths_A": [3.62, 3.62, 5.563], "face": "(0001)", "cells_in_the_ending": 1, "outer_planes_before_relaxing": "Dy, Dy at 2.8 Å", "bare_work_function_eV": 3.35}, "film": {"formula": "PdAs2", "space_group": "Pa-3", "lattice_lengths_A": [6.01, 6.01, 6.01], "face": "(100)", "cells_in_the_ending": 1, "outer_planes_before_relaxing": "As₂, Pd₂ at 0.7 Å, As₂ at 1.4 Å", "on_the_relaxed_bare_face": "each element's outermost atom lies at a depth of 0.0 Å for As and 0.6 Å for Pd", "note": "The lattice lengths are the unstrained crystal's, and the bare levels the strained film's.", "bare_work_function_eV": 4.94}, "fit": "3 cells of PdAs₂(100) on 10 of Dy(0001), with [010] along [1-100], in 113.5 Å² and 122 atoms; the film is strained by +4.3% and +0.4% in the plane and −1.2% along its normal", "values": {"work_of_separation_J_per_m2": 3.22, "shortest_distance_across_A": 2.66, "contact_potential_eV": 1.59}, "standard_errors": {}, "definitions": {"work_of_separation_J_per_m2": "The energy to part the interface into two relaxed slabs, with the film still strained.", "shortest_distance_across_A": "The shortest distance between an atom of the substrate and one of the film.", "contact_potential_eV": "The film's work function less the substrate's, on the bare faces that join."}, "search": ["the learned potential PET-MAD, with D3's dispersion, relaxed 32 placings, and has a work of separation of 3.24 J/m² for this one", "Dy ends, before relaxing and in one cell of its face, in Dy, Dy at 2.8 Å", "PdAs₂ ends, before relaxing and in one cell of its face, in As₂, Pd₂ at 0.7 Å, As₂ at 1.4 Å", "the potential has no spin, and was given Y in place of Dy"], "other_endings": [], "bonding": "shortest distance across 2.66 Å (As–Dy, the film's atom first); contacts within 1.17 times their covalent radii and 0.7 Å of both atoms' shortest: As–Dy 21.1 per nm² at 2.66–3.37 Å, Pd–Dy 10.6 per nm² at 2.82–3.38 Å", "structure": {"cell_A": [[0.0, 6.27, 0.0], [-18.099, 0.0, 0.0], [0.0, 0.0, 38.4]], "symbols": "Dy Dy Dy Dy Dy Dy Dy Dy Dy Dy Dy Dy Dy Dy Dy Dy Dy Dy Dy Dy Dy Dy Dy Dy Dy Dy Dy Dy Dy Dy Dy Dy Dy Dy Dy Dy Dy Dy Dy Dy Dy Dy Dy Dy Dy Dy Dy Dy Dy Dy As As Pd Pd As As As As Pd Pd As As As As Pd Pd As As As As Pd Pd As As As As Pd Pd As As As As Pd Pd As As As As Pd Pd As As As As Pd Pd As As As As Pd Pd As As As As Pd Pd As As As As Pd Pd As As As As Pd Pd As As", "substrate_atoms": 50, "positions_from_the_learned_potential_A": [[-12.67, 1.03, 7.48], [-14.48, 2.09, 10.23], [-12.67, 1.04, 13.09], [-14.44, 2.12, 15.86], [-12.53, 1.06, 18.64], [-14.48, 4.17, 7.48], [-16.29, 5.22, 10.23], [-14.48, 4.18, 13.09], [-16.29, 5.19, 16.1], [-14.37, 4.26, 19.14], [-9.05, 1.03, 7.48], [-10.86, 2.09, 10.23], [-9.05, 1.04, 13.09], [-10.87, 2.15, 15.87], [-9.08, 1.19, 18.61], [-10.86, 4.17, 7.48], [-12.67, 5.22, 10.23], [-10.86, 4.18, 13.09], [-12.65, 5.21, 16.04], [-10.66, 4.31, 19.09], [-5.43, 1.03, 7.48], [-7.24, 2.09, 10.23], [-5.43, 1.04, 13.09], [-7.31, 2.19, 15.8], [-5.62, 1.29, 18.47], [-7.24, 4.17, 7.48], [-9.05, 5.22, 10.23], [-7.24, 4.18, 13.09], [-8.99, 5.25, 16.05], [-7.1, 4.3, 19.23], [-1.81, 1.03, 7.48], [-3.62, 2.09, 10.23], [-1.81, 1.04, 13.09], [-3.66, 2.15, 15.86], [-2.07, 0.86, 18.53], [-3.62, 4.17, 7.48], [-5.43, 5.22, 10.23], [-3.62, 4.18, 13.09], [-5.39, 5.21, 16.05], [-3.57, 4.05, 19.28], [-16.29, 1.03, 7.48], [-18.1, 2.09, 10.23], [-16.29, 1.04, 13.09], [-0.02, 2.09, 15.92], [-16.14, 1.31, 18.62], [-18.1, 4.17, 7.48], [-1.81, 5.22, 10.23], [-0.0, 4.18, 13.09], [-1.81, 5.13, 15.98], [-0.05, 4.35, 19.26], [-10.44, 3.55, 30.92], [-13.45, 5.01, 30.91], [-11.24, 5.79, 30.26], [-14.26, 2.77, 30.26], [-11.94, 1.95, 29.86], [-8.92, 0.34, 29.86], [-9.08, 3.48, 28.05], [-12.09, 5.07, 28.05], [-14.41, 5.87, 27.43], [-11.39, 2.68, 27.43], [-13.7, 1.95, 26.78], [-10.68, 0.33, 26.78], [-10.65, 3.45, 25.11], [-13.66, 5.11, 25.16], [-11.35, 5.84, 24.47], [-14.36, 2.73, 24.51], [-12.05, 1.96, 23.81], [-9.04, 0.31, 23.81], [-9.04, 3.46, 21.84], [-12.08, 5.05, 22.0], [-14.39, 5.9, 21.53], [-11.42, 2.66, 21.38], [-13.78, 1.96, 20.89], [-10.64, 0.37, 20.84], [-4.41, 3.55, 30.92], [-7.42, 5.01, 30.91], [-5.2, 5.79, 30.26], [-8.23, 2.77, 30.26], [-5.9, 1.95, 29.86], [-2.89, 0.34, 29.86], [-3.04, 3.48, 28.05], [-6.06, 5.07, 28.05], [-8.37, 5.87, 27.43], [-5.36, 2.68, 27.43], [-7.67, 1.95, 26.78], [-4.65, 0.33, 26.78], [-4.65, 3.46, 25.14], [-7.65, 5.09, 25.11], [-5.32, 5.85, 24.45], [-8.34, 2.7, 24.45], [-6.01, 1.96, 23.8], [-3.0, 0.33, 23.8], [-2.97, 3.5, 22.16], [-5.96, 5.08, 21.99], [-8.35, 5.87, 21.39], [-5.26, 2.69, 21.43], [-7.45, 1.85, 20.8], [-4.42, 0.34, 20.74], [-16.47, 3.55, 30.92], [-1.38, 5.01, 30.91], [-17.27, 5.79, 30.26], [-2.19, 2.77, 30.26], [-17.97, 1.95, 29.86], [-14.95, 0.34, 29.86], [-15.11, 3.48, 28.05], [-0.03, 5.07, 28.05], [-2.34, 5.87, 27.43], [-17.42, 2.68, 27.43], [-1.63, 1.95, 26.78], [-16.72, 0.33, 26.78], [-16.69, 3.45, 25.18], [-1.64, 5.11, 25.17], [-17.4, 5.83, 24.54], [-2.31, 2.72, 24.51], [-18.09, 1.94, 23.88], [-15.08, 0.34, 23.89], [-15.1, 3.52, 22.16], [-0.01, 5.02, 22.23], [-2.21, 5.86, 21.46], [-17.33, 2.68, 21.55], [-1.5, 2.09, 20.86], [-16.72, 0.24, 20.98]], "relaxed_positions_A": [[-12.67, 1.03, 7.48], [-14.48, 2.09, 10.23], [-12.67, 1.04, 13.09], [-14.44, 2.1, 15.77], [-12.56, 1.06, 18.56], [-14.48, 4.17, 7.48], [-16.29, 5.22, 10.23], [-14.48, 4.18, 13.09], [-16.31, 5.21, 16.03], [-14.45, 4.3, 19.12], [-9.05, 1.03, 7.48], [-10.86, 2.09, 10.23], [-9.05, 1.04, 13.09], [-10.86, 2.09, 15.79], [-9.11, 1.21, 18.5], [-10.86, 4.17, 7.48], [-12.67, 5.22, 10.23], [-10.86, 4.18, 13.09], [-12.65, 5.18, 16.04], [-10.68, 4.35, 19.07], [-5.43, 1.03, 7.48], [-7.24, 2.09, 10.23], [-5.43, 1.04, 13.09], [-7.3, 2.17, 15.72], [-5.62, 1.33, 18.36], [-7.24, 4.17, 7.48], [-9.05, 5.22, 10.23], [-7.24, 4.18, 13.09], [-8.98, 5.23, 16.01], [-7.12, 4.35, 19.18], [-1.81, 1.03, 7.48], [-3.62, 2.09, 10.23], [-1.81, 1.04, 13.09], [-3.65, 2.17, 15.8], [-2.01, 0.91, 18.38], [-3.62, 4.17, 7.48], [-5.43, 5.22, 10.23], [-3.62, 4.18, 13.09], [-5.37, 5.21, 15.99], [-3.6, 4.12, 19.23], [-16.29, 1.03, 7.48], [-18.1, 2.09, 10.23], [-16.29, 1.04, 13.09], [0.0, 2.11, 15.8], [-16.15, 1.34, 18.51], [-18.1, 4.17, 7.48], [-1.81, 5.22, 10.23], [0.0, 4.18, 13.09], [-1.81, 5.13, 15.9], [-0.1, 4.35, 19.18], [-10.42, 3.56, 30.83], [-13.43, 5.02, 30.82], [-11.22, 5.81, 30.17], [-14.24, 2.78, 30.17], [-11.92, 1.97, 29.77], [-8.9, 0.35, 29.77], [-9.06, 3.5, 27.96], [-12.07, 5.08, 27.97], [-14.39, 5.89, 27.34], [-11.37, 2.7, 27.34], [-13.68, 1.96, 26.69], [-10.66, 0.35, 26.7], [-10.68, 3.46, 25.02], [-13.69, 5.14, 25.06], [-11.38, 5.85, 24.4], [-14.39, 2.75, 24.44], [-12.09, 1.97, 23.74], [-9.07, 0.35, 23.72], [-9.02, 3.47, 21.81], [-12.08, 5.09, 21.93], [-14.38, 5.93, 21.41], [-11.41, 2.7, 21.28], [-13.79, 2.0, 20.8], [-10.64, 0.41, 20.76], [-4.39, 3.56, 30.83], [-7.4, 5.02, 30.82], [-5.18, 5.81, 30.17], [-8.21, 2.78, 30.17], [-5.88, 1.97, 29.77], [-2.87, 0.35, 29.77], [-3.02, 3.5, 27.96], [-6.04, 5.08, 27.97], [-8.35, 5.89, 27.34], [-5.34, 2.7, 27.34], [-7.64, 1.96, 26.69], [-4.63, 0.35, 26.7], [-4.67, 3.46, 25.04], [-7.68, 5.13, 25.01], [-5.34, 5.86, 24.38], [-8.36, 2.73, 24.37], [-6.04, 1.97, 23.72], [-3.02, 0.36, 23.73], [-2.96, 3.51, 22.1], [-5.94, 5.14, 21.94], [-8.34, 5.89, 21.29], [-5.26, 2.74, 21.33], [-7.46, 1.88, 20.69], [-4.42, 0.37, 20.63], [-16.45, 3.56, 30.83], [-1.36, 5.02, 30.82], [-17.25, 5.81, 30.17], [-2.17, 2.78, 30.17], [-17.95, 1.97, 29.77], [-14.93, 0.35, 29.77], [-15.09, 3.5, 27.96], [-0.01, 5.08, 27.97], [-2.32, 5.89, 27.34], [-17.4, 2.7, 27.34], [-1.61, 1.96, 26.69], [-16.7, 0.35, 26.7], [-16.72, 3.44, 25.08], [-1.66, 5.14, 25.08], [-17.42, 5.83, 24.47], [-2.33, 2.74, 24.43], [-18.12, 1.93, 23.8], [-15.11, 0.38, 23.81], [-15.09, 3.55, 22.1], [0.01, 5.04, 22.15], [-2.21, 5.86, 21.36], [-17.33, 2.71, 21.43], [-1.52, 2.09, 20.77], [-16.74, 0.22, 20.85]], "largest_force_eV_per_A": 0.069}, "run_times": ["structure search with the learned potential PET-MAD and D3 (122 atoms): 226 s on 16 vCPUs (AMD EPYC).", "r²SCAN+rVV10 relaxation of a slab in our DFT code, 3 runs (50 to 122 atoms): 143 to 1,010 s each on 16 vCPUs (Intel Xeon).", "r²SCAN+rVV10 single point of a slab in our DFT code, 3 runs (50 to 122 atoms): 134 to 1,004 s each on 16 vCPUs (Intel Xeon)."]}